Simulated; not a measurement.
{"formula": "La4RhIn12", "space_group": "Im-3m", "property": "plasma frequency and Fermi velocity", "method": {"name": "r²SCAN", "program": "The DFT code and BoltzTraP2 26.3.1", "known_error": "In our tests on 28 metals, its plasma frequencies missed the measured ones by 13% in the median and were mostly too high, most of all in the magnets Fe and FeSn, at 1.7 and 2.6 times the measured."}, "notes": ["BoltzTraP2 interpolated the bands from 328 irreducible k-points. The sums over the Fermi surface are at 300 K, without spin–orbit coupling. The plasma frequency is Drude's, unscreened. All electrons are taken to have one mean free path λ, which isn't calculated. Correlations that make electrons heavier are left out."], "values": {"plasma_frequency_eV": 3.31, "rms_fermi_velocity_1e5_m_per_s": 5.75, "resistivity_times_mean_free_path_1e-16_ohm_m2": 27.7}, "structure": {"cell": {"a": 9.573}, "sites": [["La", "8c", 0.25, 0.25, 0.25], ["Rh", "2a", 0, 0, 0], ["In", "12d", 0.25, 0, 0.5], ["In", "12e", 0.2807, 0, 0]], "relaxed_in": "r²SCAN", "starting_structure": "a calculated one from the Alexandria database"}, "ground_state": {"method": "r²SCAN", "program": "dft", "energy_above_hull_meV_per_atom": 0, "magnetic_order": "none"}, "notes_on_the_results": {"notes": ["On their own k-mesh, these sums have 0.33 states per eV and atom at the Fermi level."]}, "run_times": {"this_property": ["r²SCAN single point with band energies (17 atoms, 5×5×5 k-mesh, bands at 16 k-points): 29 s on 4 vCPUs (AMD EPYC).", "r²SCAN single point with band energies, 8 runs (17 atoms, 5×5×5 k-mesh): from 9 s (bands at 29 k-points) to 54 s (bands at 320 k-points) on 16 vCPUs (AMD EPYC), summing to 5.0 min.", "BoltzTraP2, band interpolation and Boltzmann transport, 5 runs (17 atoms, 6 bands): from 3 s (16 irreducible k-points) to 11 s (328 irreducible k-points) on 4 vCPUs (AMD EPYC), summing to 29 s.", "Together these used 83 vCPU-minutes."]}}